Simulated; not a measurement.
{"formula": "Mg2Ga", "space_group": "Cmcm", "property": "electric field gradients and quadrupole couplings", "method": {"name": "r²SCAN", "program": "dft", "known_error": "In our tests on 74 crystals, 83 quadrupole couplings of various elements lay typically 10% from the measured ones, and within 25% four times in five, though small ones can be far off."}, "notes": ["The gradients are for atoms at rest. Vzz is the tensor's principal value of largest size. A coupling is the size of eQVzz/h, for the isotope's tabulated quadrupole moment Q (Stone, IAEA, INDC(NDS)-0833, 2021). A site's number counts its element's sites in the structure's order."], "caution": "Some of these results are doubtful; see the notes after them.", "values": {"sites": {"Mg1": {"Vzz_1e21_V_per_m2": 0.2, "asymmetry": 0.48, "isotope": "25Mg", "quadrupole_coupling_size_MHz": 0.974, "highest_NQR_line_MHz": 0.281}, "Mg2": {"Vzz_1e21_V_per_m2": -0.18, "asymmetry": 0.72, "isotope": "25Mg", "quadrupole_coupling_size_MHz": 0.879, "highest_NQR_line_MHz": 0.244}, "Ga": {"Vzz_1e21_V_per_m2": 4.53, "asymmetry": 0.08, "Vzz_axis": "along a", "isotope": "69Ga", "quadrupole_coupling_size_MHz": 18.7, "highest_NQR_line_MHz": 9.38}}}, "structure": {"cell": {"a": 3.338, "b": 14.755, "c": 4.796}, "sites": [["Mg", "4c", 0, 0.0614, 0.25], ["Mg", "4c", 0, 0.7341, 0.25], ["Ga", "4c", 0, 0.3921, 0.25]], "relaxed_in": "r²SCAN", "starting_structure": "a calculated one from the Alexandria database"}, "ground_state": {"method": "r²SCAN", "program": "dft", "energy_above_hull_meV_per_atom": 74, "magnetic_order": "none"}, "notes_on_the_results": {"notes": ["By Löwdin's projections, Ga's p orbital along the axis of Vzz holds 0.90 electrons, and the two across it 1.20 each on average. These counts move charge from anions to cations, so they compare only between sites with like neighbours, and to about 0.03 electron. In our tests such counts followed large changes of a gradient, but not always those of about 10%.", "At Mg1 and Mg2, a coarser mesh of k-points may change the gradient by up to a quarter, or by 0.04 × 10²¹ V/m² where it is small.", "The remaining notes are on the crystal's structure and ground state.", "The crystal lies 74 meV per atom above another structure of this formula, a measured one (COD 1523635) in space group P-62c."]}, "run_times": {"this_property": ["r²SCAN single point with electric field gradients, 2 runs (6 atoms): 4 s (1,760 k-points) and 11 s (3,456 k-points) on 16 vCPUs.", "r²SCAN single point (6 atoms, 864 k-points): 21 s on 4 vCPUs (Intel Xeon).", "Together these used 5.4 vCPU-minutes."]}}